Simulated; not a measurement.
{"step": "CH2OH* → CHOH* + H*", "covered_by": "O*, 4 in the cell, or 3.9 a nm²", "face": "Ru(0001)", "about": "Part of a network of reactions for the thermal atomic layer deposition of Ru on itself. The slab was cut from the crystal at rev-vdW-DF2's lattice (a = 2.711, c = 4.276 Å), and is 6.4 Å thick, with its lowest 50% of atoms held. In rev-vdW-DF2's tests of this slab with Cl, CO and an adatom, a finer k-mesh than the energies' moved an energy of adsorption by up to 0.01 eV (0.5%), a wider cell (where the site was the same) by 0.01 eV (0.6%), and more held layers by 0.07 eV (3.3%), where the percentages are of those energies' mean size.", "method": "Plane-wave PAW DFT in our DFT code. rev-vdW-DF2 made the structures and vibrations, from starts that learned potentials proposed, and r²SCAN+rVV10, optB88-vdW and RPBE are single points on those structures. optB88-vdW is close kin to rev-vdW-DF2, so their agreement shows little. RPBE has no dispersion, so it binds large fragments too weakly, to the slab and to each other. A star marks what is adsorbed. Energies are electronic, with no zero-point energy unless they say so. PET-MAD ran with D3 dispersion. The slab is Ru64, with its lowest 32 atoms held, in a cell of 1.02 nm² by 22.5 Å, with a dipole correction. Its k-mesh is 2×2 shifted for structures and 3×3 shifted for energies, which are extrapolated from a Gaussian smearing of 0.2 eV. Each energy had a search for lower electronic states. rev-vdW-DF2's also tested for a magnet, and the other methods have spin only where it found one. In a bond or a structure the slab's atoms are marked (s) and the layer's (l), and z is from the slab's highest atom under the layer alone. Atoms count as bonded within 1.22 times the sum of their covalent radii plus 0.1 Å, and hollows of different stacking aren't told apart. Wavenumbers are with the slab held still, so by the reduced mass the stretch of a bond to one of its atoms is too low, by up to about half where that atom is much the lighter. The layer is held still too, so the stretch of a heavy atom's bond to one of its light atoms can be several times too low. The layer's copies are spectators, and whatever the equation names is added to them. Every structure has that same count, which stay whole on the slab but are arranged anew, and its energy is taken against the layer alone, as its own search arranged it, which needn't be the lowest way. What is added can squeeze the spectators into the rest of a small cell, which can cost more than on a wide face at this coverage. Only a metal atom that is added, bare or in a complex, may bond to spectators, and not if one of its ligands is their like. Any other bond to one counts as another species, and so as another step. Whether such a layer would form, or last at a process's temperature, isn't tested here. Each reactant and product is at its lowest found, in a cell of its own with the whole layer.", "the_layer_alone_in_rev-vdW-DF2": {"copies_by_their_bonds": {"O to 3 Ru": 4}}, "search": "The learned potential PET-MAD began 18 scans and 40 guesses with the bonds half made, tried tops in 64 further arrangements of the spectators, and refined the lowest. DFT tried 3 of its lowest paths, and a lower one may exist. Moves between sites, of the spectators too, are taken to be faster than the step.", "known_errors": ["Against 15 barriers of small molecules on Ru, Rh, Ir and NiAl, derived from measurements (three are those of functionals that match molecular beams, one of them RPBE), the mean absolute error was 0.41 eV (46% of the mean size) in rev-vdW-DF2, 0.50 (55%) in r²SCAN+rVV10, 0.35 (39%) in optB88-vdW and 0.16 (18%) in RPBE. On average rev-vdW-DF2 put the 7 from the gas 0.56 eV (77%) too low, the 5 splittings on the surface 0.29 eV (31%) too low and the 3 recombinations 0.28 eV (22%) too high. In rev-vdW-DF2, 29 differences between them of over 0.2 eV (0.87 on average) were 58% off, and 86% had the right sign. So rev-vdW-DF2 missed our pass mark (0.2 eV and 25%, with differences under 50% off and 85% right in sign). RPBE met it. Trends between faces are barely tested. No measured case had a halogen, a precursor or a large ligand, or was on Mo or a silicide.", "That check is of clean faces. Among spectators only two values were checked, water's binding among O on Ru and CO's barrier to burning among O on Rh (with 0.44 of a layer, against the measured 0.5), and the mean absolute error was 0.18 eV (20% of the mean size) in rev-vdW-DF2, 0.33 (37%) in r²SCAN+rVV10, 0.18 (21%) in optB88-vdW and 0.27 (30%) in RPBE. These are too few for a pass.", "A lower arrangement may exist. A fragment that is no step's reactant has seldom had such a start.", "Of 161 random states and tops on covered faces, a search twice as long from another seed found one lower by over 0.1 eV for 29 (18%), by 1.12 eV at most, and only a higher one for 25. It found one for 1 of the 2 that had none.", "In 14 random cases with no spin in the narrower cells, VASP's r²SCAN+rVV10 gave the saddles' heights over their two ends within 0.008 eV of this program's on average (1.0% of their mean size), and 0.04 eV at worst."], "outcome": "The top is a saddle that was converged on DFT's forces, with a negative curvature along its mode. DFT relaxations from its two sides gave the structures before and after it. Those could stop at 0.05 eV/Å, so either may be a shelf and no true minimum.", "top_above_the_reactants_eV": {"covered": {"rev-vdW-DF2": 0.44, "r²SCAN+rVV10": 0.51, "optB88-vdW": 0.53, "RPBE": 0.47, "range": "0.09 eV, 18% of their mean size (0.09 eV without RPBE)"}, "clean": {"rev-vdW-DF2": 0.27, "r²SCAN+rVV10": 0.27, "optB88-vdW": 0.31, "RPBE": 0.31}}, "top_above_the_products_eV": {"covered": {"rev-vdW-DF2": 0.63, "r²SCAN+rVV10": 0.7, "optB88-vdW": 0.63, "RPBE": 0.59, "range": "0.11 eV, 17% of their mean size (0.07 eV without RPBE)"}, "clean": {"rev-vdW-DF2": 0.53, "r²SCAN+rVV10": 0.55, "optB88-vdW": 0.53, "RPBE": 0.51}}, "reaction_energy_eV": {"covered": {"rev-vdW-DF2": -0.19, "r²SCAN+rVV10": -0.19, "optB88-vdW": -0.1, "RPBE": -0.12, "range": "0.09 eV, 60% of their mean size (0.09 eV without RPBE)", "signs": "agree"}, "clean": {"rev-vdW-DF2": -0.25, "r²SCAN+rVV10": -0.28, "optB88-vdW": -0.21, "RPBE": -0.2}}, "rise_of_the_top_from_the_clean_face_eV": {"rev-vdW-DF2": 0.34, "r²SCAN+rVV10": 0.42, "optB88-vdW": 0.35, "RPBE": 0.39, "range": "0.08 eV, 21% of their mean size (0.08 eV without RPBE)", "signs": "agree"}, "rates": {"about": "By transition-state theory, at kT/h over the highest in free energy of the top and the two sides, with no tunnelling, diffusion or count of equivalent paths. Where two fragments meet, a constant is per site, and is to be multiplied by both coverages. The adsorbate's atoms vibrate harmonically on a rigid slab, with imaginary modes and those under 50 cm⁻¹ raised to that, which understates the entropy of what is loosely bound. They leave out the layer's own vibrations and the entropy of its arrangements.", "°C": [200, 300, 400], "forward": {"rev-vdW-DF2_zero_point_change_to_the_top_eV": -0.15, "rev-vdW-DF2_prefactor_over_the_top_at_300_°C_per_s": "5.1e+12", "log10_rate_constant_per_s": {"rev-vdW-DF2": [9.6, 10.2, 10.6], "r²SCAN+rVV10": [8.8, 9.5, 10.1], "optB88-vdW": [8.6, 9.3, 9.9], "RPBE": [9.2, 9.9, 10.3], "range": [1.0, 0.9, 0.7], "range_without_RPBE": [1.0, 0.9, 0.7]}}, "backward": {"rev-vdW-DF2_zero_point_change_to_the_top_eV": 0.0, "rev-vdW-DF2_prefactor_over_the_top_at_300_°C_per_s": "1.1e+13", "log10_rate_constant_per_s": {"rev-vdW-DF2": [6.4, 7.6, 8.4], "r²SCAN+rVV10": [5.6, 7.0, 7.9], "optB88-vdW": [6.3, 7.6, 8.4], "RPBE": [6.8, 7.9, 8.7], "range": [1.2, 0.9, 0.8], "range_without_RPBE": [0.8, 0.6, 0.5]}}}, "in_rev-vdW-DF2": {"apart": {"CH2OH*": "C to 1 Ru; O to 1 Ru", "CHOH*": "C to 2 Ru; O to 1 Ru", "H*": "H to 3 Ru"}, "along_the_path": {"before": {"eV_against_the_top_on_the_structures_mesh": -0.3, "parting_C1–H2_Å": 1.15, "bonded": "C to 2 Ru; H to 1 Ru; O to 1 Ru"}, "top": {"eV_against_the_top_on_the_structures_mesh": 0.0, "parting_C1–H2_Å": 1.6, "bonded": "C to 2 Ru; H to 1 Ru; O to 1 Ru"}, "after": {"eV_against_the_top_on_the_structures_mesh": -0.51, "parting_C1–H2_Å": 2.82, "bonded": "C to 2 Ru; H to 3 Ru; O to 1 Ru"}}, "at_the_top": {"bonds_to_the_slab_Å": {"C1–Ru(s)": [2.09, 2.1], "H2–Ru(s)": [1.66], "O4–Ru(s)": [2.24]}, "own_bonds_Å": {"C1–H3": 1.1, "C1–O4": 1.46, "O4–H5": 0.98}, "bader_charge_e": -0.26, "bader_charges_e": {"C1": 0.14, "H2": -0.03, "H3": 0.07, "O4": -1.02, "H5": 0.58}, "work_function_eV": {"the_layer_alone": 5.46, "with_it": 5.0}, "wavenumbers_cm-1": "806i 184 201 325 372 500 570 598 823 933 1126 1247 1859 2965 3492", "to_the_nearest_spectators_Å": ["C1–O(l) 2.83", "H2–O(l) 3.80", "O4–O(l) 3.91"], "structure_Å": "C1 0.00 0.00 1.65; H2 1.58 -0.22 1.67; H3 -0.14 -0.64 2.54; O4 -0.06 1.40 2.06; H5 -0.96 1.55 2.43; Ru(s) -1.35 -0.32 0.07; Ru(s) 1.29 -0.29 0.04; Ru(s) -0.04 2.08 -0.08; O(l) -2.73 0.62 1.23; O(l) 5.28 0.55 1.20; O(l) -0.06 5.19 1.14"}}, "doubts": ["Some of these results are doubtful; see the notes after them."], "notes_on_the_results": {"doubts": ["In rev-vdW-DF2 1 of 4 starts of CHOH* on the clean face didn't stay as they were. The lowest of those became COH* + H*, 0.90 eV below the given state, which may be short-lived."]}, "run_times": ["a search for a fragment's layers with the learned potential PET-MAD (82 atoms): 707 s on 16 vCPUs (AMD EPYC).", "anneals by molecular dynamics, and relaxations with a learned potential, and not DFT (68 atoms): 100 s on one shared H100.", "relaxations with a learned potential, and not DFT (68 atoms): 1 s on one shared H100.", "rev-vdW-DF2 relaxation of a slab in our DFT code, 4 runs (68 atoms): 27 to 46 s each on 16 vCPUs (AMD EPYC).", "rev-vdW-DF2 single point on a slab in our DFT code, with a search for lower electronic states, 3 runs (68 to 73 atoms): 15 to 813 s each on 16 vCPUs (AMD EPYC, Intel Xeon).", "a search for a fragment's poses with the learned potential PET-MAD (69 atoms): 109 s on 16 vCPUs (AMD EPYC).", "a search for a step's saddles with the learned potential PET-MAD, 2 runs (69 to 73 atoms): 461 to 486 s each on 16 vCPUs (AMD EPYC).", "a search for a fragment's poses among spectators with the learned potential PET-MAD (73 atoms): 165 s on 16 vCPUs (AMD EPYC).", "rev-vdW-DF2 search for a saddle and its ends in our DFT code, with the learned potential PET-MAD choosing the steps (73 atoms): 1,666 s on 16 vCPUs (Intel Xeon).", "r²SCAN+rVV10 single point on a slab in our DFT code, with a search for lower electronic states, 2 runs (68 to 73 atoms): 116 to 151 s each on 16 vCPUs (AMD EPYC).", "optB88-vdW single point on a slab in our DFT code, with a search for lower electronic states, 2 runs (68 to 73 atoms): 42 to 48 s each on 16 vCPUs (AMD EPYC).", "RPBE single point on a slab in our DFT code, with a search for lower electronic states, 2 runs (68 to 73 atoms): 25 to 47 s each on 16 vCPUs (AMD EPYC).", "rev-vdW-DF2 force constants of an adsorbate by finite differences in our DFT code (73 atoms): 411 s on 16 vCPUs (AMD EPYC)."]}